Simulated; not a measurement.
{"formula": "La2YCBi", "space_group": "P4/mmm", "property": "optical response and colour of a metal", "method": {"name": "r²SCAN+rVV10", "program": "dft", "known_error": "In our tests on 21 metals, its reflectance near 633 nm missed the measured one by 4 percentage points in the median, but by 19 to 28 in copper, TiN and AuAl₂, and in an earlier test by 38 in VN."}, "notes": ["The spectrum is that of independent particles, without local fields or spin–orbit coupling. The free electrons' damping isn't calculated, but taken as 0.1 eV. The transitions between bands are smeared by 0.1 eV, and their lifetimes, which would smooth peaks and dips, are left out.", "A reflectance is a flat surface's at normal incidence, and the colour is that of its mirror reflection in daylight. They and ε are means over polarisations. The film is free-standing and has that mean ε, and the sunlight is AM1.5G. The sphere is far smaller than the wavelength, and a value for a range is a mean over photon energy. The dip is the lowest clear local minimum from 390 to 750 nm, and its place is only rough.", "r²SCAN+rVV10 misplaces the f levels of La, so the transitions from or to them are unreliable.", "The lowest plasmon is taken as the first energy at which ε₁ rises through zero with an ε₂ under 2, or under 5 if that zero is sharp. The strongest peak of energy loss can lie far higher."], "values": {"unscreened_plasma_energy_of_free_electrons_eV": 4.21, "least_unscreened_plasma_energy_over_polarisations_eV": 4.13, "polarisation_of_plasmon_and_onset": "along c", "lowest_plasmon_eV": 7.72, "interband_onset_eV": null, "reflectance_percent": {"450 nm": 35, "550 nm": 26, "633 nm": 31, "650 nm": 32}, "permittivity_at_633_nm": {"ε1": 1.6, "ε2": 6.4}, "dip_in_reflectance": {"wavelength_nm": 560, "reflectance_percent": 26}, "interband_ε2": {"0.5 eV": 13, "0.75 eV": 21, "1 eV": 25, "1.25 eV": 19, "1.5 eV": 11, "2 eV": 6.0, "3 eV": 12, "5 eV": 7.5}, "colour_CIELAB": {"L*": 60, "a*": 6, "b*": -10, "C*": 12}, "sunlight_absorbed_by_an_opaque_piece_percent": 53, "daylight_through_a_10_nm_film_percent": 54, "width_of_hyperbolic_range_eV": 0.0, "absorption_of_a_small_sphere_in_water_um2_per_um3": {"400 to 700 nm": 15, "700 to 1350 nm": 11}, "mean_interband_ε2_from_800_to_2500_nm": 19}, "structure": {"cell": {"a": 5.219, "c": 4.909}, "sites": [["La", "2e", 0, 0.5, 0.5], ["Y", "1a", 0, 0, 0], ["C", "1b", 0, 0, 0.5], ["Bi", "1c", 0.5, 0.5, 0]], "relaxed_in": "r²SCAN+rVV10", "starting_structure": "a calculated one from the Alexandria database"}, "ground_state": {"method": "r²SCAN+rVV10", "program": "dft", "energy_above_hull_meV_per_atom": 99, "magnetic_order": "none"}, "notes_on_the_results": {"notes": ["The free electrons' plasma energy is 4.21 eV (4.1 across c and 4.4 along c). The plasmon is given for light polarised along c, since no other principal axis has a lower one. That polarisation's ε₁ first rises through zero at 1.77 eV, but with an ε₂ of 5.8 that is too damped to count as a plasmon. The lowest zero that is sharp, or has little loss, is the plasmon at 7.72 eV. By axis, the lowest plasmons are: none under 8 eV (a zero at 1.86 eV is too damped) across c and 7.72 eV (a zero at 1.77 eV is too damped) along c.", "Up to 8 eV, the mean ε₂ of the transitions between bands has local peaks of 25 at 1.0 eV and 16 at 3.7 eV. For light polarised along c, the ε₂ of the transitions between bands is already over 1 at 0.3 eV, the lowest energy that is looked at, so no onset is given. A clear window, in which it stays under 1 just above the plasmon, is looked for only where the plasmon lies under 5 eV.", "At 633 nm, depending on the polarisation, it reflects 33% across c and 27% along c, a contrast of 6 points.", "Between 0.5 and 5 eV, a small sphere of it in water absorbs with its most prominent peak at 1.76 eV, where its cross-section for each volume is 24 μm² per μm³ and ε is −2.1 + 7.5i for the polarisation that absorbs most. By 5 eV that cross-section has risen further, to 68. The sphere's plasmon needs ε₁ near −3.5 and a small ε₂.", "From 7.73 eV to 8 eV, the highest that is looked at, ε₁ is negative for one polarisation and positive for another, and that is the widest of several such stretches. But to count as hyperbolic it has to be larger in size than ε₂ in both, and no such range is 0.05 eV wide. Within that stretch it comes nearest at 7.92 eV, where ε is −1.5 + 3.7i across c and 0.71 + 2.9i along c."]}, "run_times": {"this_property": ["r²SCAN+rVV10 single point with independent-particle optics (5 atoms, 432 k-points, 97 bands, k·p interpolation between the k-points): 54 s on 4 vCPUs (AMD EPYC)."]}}